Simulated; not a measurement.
{"formula": "C26H36N2O2", "space_group": "P-1", "property": "refractive index and optical absorption", "method": {"name": "r²SCAN+rVV10 by independent particles, moved to HSE06's gap, without excitons, local fields, phonons or spin–orbit coupling", "program": "dft", "known_error": "In our tests on three crystals of molecules or rare-gas atoms the refractive index was 6 to 9% too high, partly because their relaxed cells are denser than the measured ones."}, "notes": ["Local fields, which are strong in a molecule or a molecular ion, would lower the index most along its bonds, and can halve the birefringence, though they hardly changed a carbonate's.", "The onsets rest on HSE06's gap, which is too narrow in such crystals, and leave out excitons, which lower a real edge and so take back much of that error, or reverse it. In our two tests, that gap lay 0.3 and 0.4 eV above the measured edge of absorption.", "Coordinates of k are in the reciprocal axes of the conventional cell.", "The remaining notes are on the crystal's structure and ground state.", "In a crystal of molecules, the gap in r²SCAN+rVV10 was typically 35 to 45% narrower than by G₀W₀ in our tests."], "structure": {"cell": {"a": 5.228, "b": 7.395, "c": 13.481, "alpha": 84.51, "beta": 82.65, "gamma": 84.83}, "sites": [["C", "2i", 0.0161, 0.265, 0.4689], ["C", "2i", 0.0227, 0.9336, 0.5461], ["C", "2i", 0.057, 0.9531, 0.2839], ["C", "2i", 0.1462, 0.4746, 0.7834], ["C", "2i", 0.226, 0.8715, 0.1097], ["C", "2i", 0.2566, 0.8597, 0.211], ["C", "2i", 0.2972, 0.2857, 0.425], ["C", "2i", 0.3213, 0.1783, 0.3334], ["C", "2i", 0.3591, 0.3482, 0.8216], ["C", "2i", 0.3563, 0.7914, 0.9324], ["C", "2i", 0.3965, 0.3306, 0.9229], ["C", "2i", 0.3969, 0.777, 0.0411], ["C", "2i", 0.4653, 0.7485, 0.2451], ["H", "2i", -0.0092, 0.5017, 0.8436], ["H", "2i", 0.0237, 0.7043, 0.4529], ["H", "2i", 0.0496, 0.9345, 0.7572], ["H", "2i", 0.0853, 0.1425, 0.6833], ["H", "2i", 0.0636, 0.4199, 0.7234], ["H", "2i", 0.0632, 0.9563, 0.0838], ["H", "2i", 0.1139, 0.6422, 0.5735], ["H", "2i", 0.2184, 0.9476, 0.564], ["H", "2i", 0.167, 0.7472, 0.9233], ["H", "2i", 0.2195, 0.6051, 0.7523], ["H", "2i", 0.2377, 0.2607, 0.2714], ["H", "2i", 0.2607, 0.4056, 0.9751], ["H", "2i", 0.343, 0.4269, 0.4064], ["H", "2i", 0.3645, 0.9316, 0.899], ["H", "2i", 0.3806, 0.832, 0.3743], ["H", "2i", 0.4269, 0.2236, 0.4784], ["H", "2i", 0.5029, 0.7059, 0.8895], ["H", "2i", 0.52, 0.1325, 0.3055], ["O", "2i", 0.5012, 0.2692, 0.6557], ["N", "2i", 0.1691, 0.0198, 0.3666]], "relaxed_in": "r²SCAN+rVV10", "starting_structure": "a measured one from the Crystallography Open Database"}, "values": {"refractive_index_at_long_wavelengths": 1.73, "electronic_permittivity": 2.98, "refractive_index_at_589_nm": 1.76, "refractive_index_at_589_nm_by_polarisation": {"at 35° from b": 1.6, "at 44° from a": 1.83, "at 15° from c": 1.85}, "birefringence_at_long_wavelengths": 0.222, "birefringence_at_589_nm": 0.252, "abbe_number": 29, "onset_of_direct_absorption_at_1_per_μm_eV": 4.68, "onset_above_band_gap_eV": 0.04, "onset_of_direct_absorption_at_10_per_μm_eV": 4.84, "direct_absorption_at_589_nm_per_μm": 0, "efficiency_of_an_ideal_solar_cell_0.5_μm_thick_by_direct_absorption_percent": 0.0}, "ground_state": {"method": "r²SCAN+rVV10", "program": "dft", "energy_above_hull_meV_per_atom": 119, "magnetic_order": "none"}, "notes_on_the_results": {"notes": ["Every transition is moved up by 0.82 eV, which makes the least direct gap 4.68 eV, as in HSE06. The band gap in HSE06 is 4.64 eV, and without phonons nothing is absorbed between the two.", "The transition across r²SCAN+rVV10's least direct gap, at a point near k = (0.06, 0.22, 0.17), is weak: its Kane energy 2|p|²/m is 0.28 eV, as a mean over polarisations. The first transition at that point whose mean Kane energy is 1 eV or more lies 0.91 eV higher.", "Some polarisation reaches 1 per μm at 4.68 eV, and at 5.30 eV all of them do, a spread of 0.62 eV. The first polarisation lies at 38° from a and the last at 34° from b, 87° apart.", "Up to 12 eV, the mean ε₂, smoothed by 0.1 eV, has peaks of 2.5 at 5.0 eV and 3.8 at 5.7 eV.", "The remaining notes are on the crystal's structure and ground state.", "Its volume ends 6% smaller than in the measured structure from which it began. The calculation leaves out thermal and zero-point expansion."]}, "run_times": {"this_property": ["HSE06 single point with band energies (66 atoms, 16 k-points, bands at 7 k-points): 45 s on 32 vCPUs (Intel Xeon).", "r²SCAN+rVV10 single point with independent-particle optics (66 atoms, 36 k-points, 220 bands, k·p interpolation between the k-points): 54 s on 16 vCPUs (Intel Xeon).", "r²SCAN+rVV10 single point with independent-particle optics (66 atoms, 36 k-points, 1 k-point for the optics, 93 empty bands): 19 s on 16 vCPUs (AMD EPYC).", "Together these used 43 vCPU-minutes."]}}